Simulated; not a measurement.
{"property": "capture of carriers at a defect's level", "host": "α-Al₂O₃", "formula": "Al2O3", "space_group": "R-3c", "defect": "Os on a site of Al", "symbol": "Os_Al", "level": "(0/-1)", "series": ["Capture at the levels of Os_Al in α-Al₂O₃", "Capture at the (0/-1) level of Os_Al in α-Al₂O₃, alone and with a neighbouring defect", "Capture at the (0/-1) level of defects on a site of Al in α-Al₂O₃", "Capture at the (0/-1) level of Os on a cation's site, in several hosts"], "method": "Every value is calculated by DFT, and not measured, in our plane-wave PAW DFT code. Each is under its method's name: the screened hybrid HSE06; DD-r²SCAN, which is r²SCAN with a share of 1/ε∞ = 0.322 of unscreened exact exchange; the middle-range hybrid HISS; or plain r²SCAN, whose gap is too narrow. The cell has 190 sites, on r²SCAN's lattice, with one mean-value k-point and smooth cutoffs centred on 510 eV (HSE06 and HISS) and 540 eV (DD-r²SCAN and r²SCAN). Each charge's start came from a search of many sites, shapes and spins in r²SCAN and HSE06. HSE06 relaxed those starts. To find two states that a downhill path joins, one charge's structure is then given the other charge and relaxed. Each method relaxed both states at those spins, and followed each along the line through the minima, with closed shells kept unpolarised. Lower electronic states were searched for at both minima's structures, and not at the other points. The points take a looser SCF tolerance than the default, which moved a test's energy by under 0.2 meV. Where the carrier leaves its orbital on the defect, the difference of the two curves is extended as a straight line. Levels have Kumagai and Oba's correction (Phys. Rev. B 89, 195205), and count from that method's own band edges. The ions beyond the cell are added, as a second vibration that a point charge displaces, to the relaxation energies, Huang–Rhys factors, light, barriers and cross-sections. Cross-sections follow Alkauskas, Yan and Van de Walle (Phys. Rev. B 90, 075202), on each method's anharmonic curves. All take HSE06's electron–phonon coupling with the bands within 26 meV of the edge, uncorrected for the cell's charge, and a point charge's Sommerfeld factor at HSE06's harmonic mean mass. That analysis is by our own code. There is no spin–orbit coupling, dispersion term, vibrational entropy or narrowing of the gap by vibrations.", "lab_check": {"result": "This kind missed most of the marks that were set before it was compared with measurements. Only its levels passed. The figures are HSE06's, mostly for Si, Ge and GaN, and no gate oxide or silicon nitride was checked.", "levels": "Passed in HSE06 and DD-r²SCAN, and missed in the other two. 55 of 57 were found, and missed by 0.13 eV on average (10% of the gap), and by up to 0.67. DD-r²SCAN's missed by 0.13, HISS's by 0.18 and r²SCAN's by 0.28. Differences within a host missed by 0.14 eV, which is 90% of their mean size, though those over 0.2 eV had the right sign in 93% of pairs. The only three in oxides (Ga₂O₃ and ZnO) were all about 0.4 eV too shallow (34 to 71% of their depth). HSE06's gaps of GaN and AlN are 8% too narrow, and the other hybrids' 5 to 16% too wide. Oxides' gaps may be further off.", "relaxation_energies": "Missed. 20 were too large by 0.17 eV on average (53% of the measured mean), as an offset and not a factor, and the other hybrids' were larger still. In GaN about 0.07 eV of that comes from how the measured ones are defined. Changes within a host were good to 28%, and those over 0.1 eV had the right sign in 96% of pairs. Ten phonon energies were 37% too low, largely as they leave out the ions beyond the cell.", "light": "Missed. All 16 energies were too low, by 0.45 eV on average (17%; DD-r²SCAN's missed by 12% and HISS's by 11%) and by up to 1.3 in ZnO, though changes over 0.2 eV within a host all had the right sign. Ten widths in GaN were within 11% on average, but their order was unreliable.", "cross_sections": "Missed badly. 30 of 44 got a value. The 16 that release under three times their relaxation energy were off by a median factor of 10, and by up to 10⁵. The other 14 were off by a median factor of about 6,000, and by up to 10¹⁰ or more, nearly all too low, as were all 7 at attractive centres.", "barriers": "Missed. The cross-sections' own had a value for only 11, which missed by 0.02 eV on average, or as much as their size. Of the 16 classical barriers on the curves, 8 were under 0.1 eV, and the rest were 0.12 to 2.3 eV. So a high barrier or a small cross-section here doesn't show that the real capture is slow."}, "known_error": "A random sample, of 69 levels of 25 defects, was repeated in HSE06 in a cell about twice as large, at one k-point. In gaps over 2 eV the levels moved by 0.3% of the gap on average, the relaxation energies by 1.5% of their mean and the barriers by 5% of theirs. In narrower gaps those were 1.3%, 7% and 27%, the last mostly in a few cases. Cross-sections typically moved under twofold, but at worst by over 10⁵ (in Ge). By the later, fuller set of those repeats, about one in nine distances between the minima, and one in seven Huang–Rhys factors, moved by 10% or more. Searching 26 crossings in all coordinates changed their barriers by about 20% of their mean, and lowered 5 by over 0.1 eV. In a small cell, VASP's HSE06 repeated 172 sums of the two relaxation energies to 0.3% of their mean in the wider gaps, and to 0.5% in the narrower. In one more it ended in another electronic state, and was 55% higher. A barrier that rests on an extended curve is rough. Searching 47 defects again, with three times the random moves, found a state that was over 0.1 eV lower at 5 of their 154 stable charges (3%), all in oxides.", "definitions": "Q is the mass-weighted distance along the straight line from the higher charge's minimum (x = 0) to the lower's (x = 1). A charge's relaxation energy is its energy at the other's structure above its own minimum. Its phonon energy is from the cell's curvature along Q about that minimum, and its Huang–Rhys factor counts the phonons in its relaxation. A barrier on the curves is the least classical energy at which the two states meet, with the carrier at its band's edge. Tunnelling or a crossing off the line can make a real activation energy far lower, and a repulsive centre's field adds to it. Marcus's is (released − λ)²/4λ, for the mean relaxation energy λ, where the two are within twofold. A capture is inverted if it releases more than the final charge's relaxation energy. Light's energies are vertical ones, between the level and that band's edge. They're given where they lie in the gap and both charges keep the carrier on the defect, and don't show that it glows. A width is at half height, for a Gaussian. It takes one vibration along the line for all those in the cell, and so is narrower than they would give wherever soft and stiff ones both take part. A cross-section is for direct capture by many phonons alone, into one final structure, and is the coefficient over √(3kT/m), with the density-of-states mass. It leaves out capture through excited or hydrogen-like states, other vibrations, Auger capture and light, so a real one can be far larger. The carrier is taken to be in its band, though many oxides trap holes by themselves. A host's atom between the sites, with an empty site beside it, has sometimes just swung aside by about 1 Å, with its bonds whole. A small v is a vacancy.", "band_gap_eV": {"HSE06": 8.11, "DD-r²SCAN": 10.15, "HISS": 9.45, "r²SCAN": 7.15}, "level_above_valence_band_eV": {"HSE06": 4.94, "DD-r²SCAN": 6.01, "HISS": 5.62, "r²SCAN": 4.21}, "distance_between_the_minima_u½Å": {"HSE06": 1.23, "DD-r²SCAN": 1.23, "HISS": 1.2, "r²SCAN": 1.29}, "longest_move_of_an_atom_Å": {"HSE06": 0.08, "DD-r²SCAN": 0.08, "HISS": 0.08, "r²SCAN": 0.08}, "part_of_each_relaxation_energy_from_ions_beyond_the_cell_eV": 0.39, "states": [{"charge": 0, "net_spin_μB": 1, "structure_in_HSE06": "One Os lies on a 6-fold site of Al, with 6 O at 2.02 to 2.04 Å.", "relaxation_energy_eV": {"HSE06": 1.14, "DD-r²SCAN": 1.19, "HISS": 1.19, "r²SCAN": 1.12}, "phonon_energy_meV": {"HSE06": 64, "DD-r²SCAN": 67, "HISS": 68, "r²SCAN": 61}, "Huang_Rhys_factor": {"HSE06": 15.0, "DD-r²SCAN": 16.0, "HISS": 15.0, "r²SCAN": 16.0}}, {"charge": -1, "net_spin_μB": 0, "relaxation_energy_eV": {"HSE06": 1.1, "DD-r²SCAN": 1.15, "HISS": 1.15, "r²SCAN": 1.08}, "phonon_energy_meV": {"HSE06": 62, "DD-r²SCAN": 64, "HISS": 66, "r²SCAN": 59}, "Huang_Rhys_factor": {"HSE06": 15.0, "DD-r²SCAN": 15.0, "HISS": 15.0, "r²SCAN": 15.0}}], "electron_capture": {"reaction": "Os_Al(0) + e⁻ → Os_Al(-1)", "centre": "neutral", "energy_released_eV": {"HSE06": 3.18, "DD-r²SCAN": 4.14, "HISS": 3.82, "r²SCAN": 2.94}, "Marcus's_barrier_eV": {"HSE06": 0.95, "DD-r²SCAN": 1.88, "HISS": 1.51, "r²SCAN": 0.77}, "emitted_light_eV": {"HSE06": 2.08, "DD-r²SCAN": 2.99, "HISS": 2.68, "r²SCAN": 1.86}, "its_width_at_0_K_eV": {"HSE06": 0.69, "DD-r²SCAN": 0.7, "HISS": 0.71, "r²SCAN": 0.67}, "absorbed_light_that_frees_the_carrier_eV": {"HSE06": 4.32, "DD-r²SCAN": 5.33, "HISS": 5.01, "r²SCAN": 4.07}, "direct_multiphonon_cross_section_at_300_K_cm²": {"HSE06": 2.4e-23, "DD-r²SCAN": "under 1e-24", "HISS": "under 1e-24", "r²SCAN": 2.8e-22}, "in_HSE06": {"coupling_eV_per_u½Å": 0.0074, "coupling_taken_at": "Os_Al(-1)", "Sommerfeld_factor_at_300_K": 1.0, "coefficient_at_300_K_cm³_per_s": 4.6e-16, "cross_section_cm²": {"150 K": 1.6e-23, "450 K": 7.3e-23}, "its_activation_energy_near_300_K_eV": 0.05}}, "hole_capture": {"reaction": "Os_Al(-1) + h⁺ → Os_Al(0)", "centre": "attractive", "energy_released_eV": {"HSE06": 4.94, "DD-r²SCAN": 6.01, "HISS": 5.62, "r²SCAN": 4.21}, "barrier_rests_on_an_extended_curve_in": "HSE06, DD-r²SCAN, HISS and r²SCAN", "barrier_on_the_curves_eV": {"HSE06": "over 2.5", "DD-r²SCAN": "over 2.5", "HISS": "over 2.5"}, "Marcus's_barrier_eV": {"HSE06": "over 2.5", "DD-r²SCAN": "over 2.5", "HISS": "over 2.5", "r²SCAN": 2.19}, "emitted_light_eV": {"HSE06": 3.8, "DD-r²SCAN": 4.82, "HISS": 4.44, "r²SCAN": 3.09}, "its_width_at_0_K_eV": {"HSE06": 0.71, "DD-r²SCAN": 0.73, "HISS": 0.74, "r²SCAN": 0.7}, "absorbed_light_that_frees_the_carrier_eV": {"HSE06": 6.03, "DD-r²SCAN": 7.16, "HISS": 6.77, "r²SCAN": 5.29}, "doubts_on_the_cross_section": "In HSE06 the capture releases over three times its relaxation energy, where one vibration gives far too little, and other routes usually take over. An attractive centre often captures much faster through its hydrogen-like states.", "direct_multiphonon_cross_section_at_300_K_cm²": {"HSE06": "under 1e-24", "DD-r²SCAN": "under 1e-24", "HISS": "under 1e-24", "r²SCAN": "under 1e-24"}, "in_HSE06": {"coupling_eV_per_u½Å": 0.026, "coupling_taken_at": "Os_Al(0)", "Sommerfeld_factor_at_300_K": 15.0}}, "agreement_between_methods": {"the_level_lies": {"in the gap's upper half": "HSE06, DD-r²SCAN, HISS and r²SCAN"}, "the_lower_barrier_on_the_curves_is": {"the electron's": "HSE06, DD-r²SCAN, HISS and r²SCAN"}, "the_electron's_capture_is": {"inverted": "HSE06, DD-r²SCAN, HISS and r²SCAN"}, "the_hole's_capture_is": {"inverted": "HSE06, DD-r²SCAN, HISS and r²SCAN"}, "range_of_λ_among_the_hybrids_as_percent_of_its_mean": 5}, "atoms_in_HSE06": {"orbital_that_takes_the_carrier": "By Löwdin's projections at x = 0.5 and one k-point, which can make like atoms differ, it has 82% on Os1 (mostly d), and 0% on the half of the atoms that is furthest from the defect.", "bonds_and_near_distances_that_change_most_Å_from_0_to_-1": ["O1–Os1 2.023 → 2.085", "O2–Os1 2.023 → 2.085", "O3–Os1 2.023 → 2.085", "O7–Al3 1.965 → 2.008", "Al4–O9 1.965 → 2.008", "O8–Al2 1.966 → 2.008"], "columns": "atom | place at x = 0, in Å from the defect's middle | move to x = 1, in Å | moments at x = 0 and 1, in μB | Bader charges likewise", "nearest_atoms": ["Os1 | 0.00 0.00 0.00 | 0.00 0.00 0.05 | 0.78 0.00 | 1.60 1.05", "O1 | 1.79 0.11 -0.94 | 0.03 0.01 -0.02 | 0.03 0.00 | -1.57 -1.61", "O2 | -0.99 1.49 -0.94 | -0.03 0.02 -0.02 | 0.03 0.00 | -1.57 -1.61", "O3 | -0.80 -1.61 -0.94 | 0.00 -0.03 -0.02 | 0.03 0.00 | -1.57 -1.61", "O4 | -1.53 0.02 1.35 | -0.06 0.00 0.05 | 0.03 0.00 | -1.57 -1.61", "O5 | 0.75 -1.33 1.35 | 0.03 -0.05 0.05 | 0.02 0.00 | -1.57 -1.61", "O6 | 0.78 1.31 1.35 | 0.03 0.05 0.05 | 0.02 0.00 | -1.57 -1.61", "Al1 | 0.00 0.00 2.69 | 0.00 0.00 -0.08 | 0.01 0.00 | 2.58 2.59", "Al2 | -0.01 -2.78 0.42 | 0.00 0.05 -0.01 | 0.01 0.00 | 2.59 2.59", "Al3 | 2.41 1.38 0.43 | -0.05 -0.02 -0.01 | 0.01 0.00 | 2.59 2.59", "Al4 | -2.40 1.39 0.42 | 0.04 -0.03 -0.01 | 0.01 0.00 | 2.59 2.59", "O7 | 3.87 1.39 -0.89 | 0.01 0.01 -0.01 | 0.00 0.00 | -1.72 -1.72", "O8 | -0.73 -4.05 -0.89 | 0.00 -0.02 -0.01 | 0.00 0.00 | -1.72 -1.72", "O9 | -3.14 2.66 -0.89 | -0.01 0.01 -0.01 | 0.00 0.00 | -1.72 -1.72"]}, "curves_in_HSE06": {"columns": "x | Q in u½Å | the cell's energy in eV above its own minimum, of Os_Al(0) | of Os_Al(-1). Brackets mark a point that the curve leaves out, as one charge's electrons are changing their state there or before it, and a dash one that wasn't obtained.", "points": ["-1.85 | -2.28 | 2.601 | 5.641", "-1.36 | -1.68 | 1.401 | 3.879", "-0.89 | -1.10 | 0.601 | 2.500", "-0.43 | -0.53 | 0.141 | 1.437", "0.00 | 0.00 | 0.000 | 0.703", "0.25 | 0.31 | 0.047 | 0.396", "0.50 | 0.62 | 0.187 | 0.176", "0.75 | 0.92 | 0.420 | 0.044", "1.00 | 1.23 | 0.745 | 0.000", "1.45 | 1.78 | 1.551 | 0.141", "1.92 | 2.37 | (2.633) | 0.601", "2.40 | 2.96 | – | 1.402", "2.90 | 3.58 | – | 2.602"]}, "host_crystal": {"primitive_cell_Å": ["-4.7596 0.0000 0.0000", "2.3798 -4.1219 0.0000", "-2.3798 1.3740 4.3321"], "supercell_matrix": [[-2, -3, -1], [0, 2, -1], [3, 0, -1]], "nearest_image_Å": 12.7, "means_over_directions_in_r²SCAN": {"optical_permittivity": 3.1, "static_permittivity": 10.1, "mean_longitudinal_optical_phonon_meV": 108}, "masses_of_one_band_and_valley_in_HSE06": {"electron": {"density_of_states": 0.38, "harmonic_mean": 0.38}, "hole": {"density_of_states": 2.1, "harmonic_mean": 0.9}}}, "run_times": ["HSE06 relaxation and search for lower electronic states in our DFT code, 3 runs (190 atoms): 16 to 36 s each on one H200.", "HSE06 in our DFT code: both charges' relaxations, the points of both curves, and the searches for lower electronic states (190 atoms): 220 s on one H100.", "HSE06 relaxation of the perfect supercell, and band edges in the primitive cell, in our DFT code (190 atoms): 22 s on one H200.", "HSE06 electron–phonon couplings with the band edges in our DFT code (190 atoms): 120 s on one H100.", "DD-r²SCAN in our DFT code: both charges' relaxations, the points of both curves, and the searches for lower electronic states (190 atoms): 268 s on one H100.", "DD-r²SCAN relaxation of the perfect supercell, and band edges in the primitive cell, in our DFT code (190 atoms): 14 s on one H200.", "HISS in our DFT code: both charges' relaxations, the points of both curves, and the searches for lower electronic states (190 atoms): 252 s on one H100.", "HISS relaxation of the perfect supercell, and band edges in the primitive cell, in our DFT code (190 atoms): 28 s on one H200.", "r²SCAN in our DFT code: both charges' relaxations, the points of both curves, and the searches for lower electronic states (190 atoms): 767 s on 32 vCPUs (Intel Xeon).", "r²SCAN relaxation of the perfect supercell, and band edges in the primitive cell, in our DFT code (190 atoms): 12 s on 32 vCPUs (AMD EPYC)."]}